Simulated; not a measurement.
{"series": "Guests put into the same voids of amorphous Ta₄N₅, in which only the guest changes", "guest": "Mo", "host": "amorphous Ta₄N₅", "what": "One extra Mo atom, put in turn into each cell's roomiest void and the roomiest that lies 4.5 Å or more from that, and the lowest way that was found out of the place in which it comes to rest. That can be the site of a host atom, which it has pushed away. These are single hops, often uphill or with neighbours moving too, and not a path across the film.", "method": "Plane-wave PAW DFT in our DFT code, in neutral cells at the host's own lattice, with a Gaussian smearing of 0.1 eV and no vibrational terms. r²SCAN relaxed the atoms to about 0.025 eV/Å, and ran climbing-image elastic bands to 0.06, at the one k-point (¼, ¼, ¼) and without the program's default test that a top has only one unstable direction. Its energies are single points with a search for lower electronic states, on a shifted 2×2×2 mesh, with a smooth cutoff centred on 510 eV, and are extrapolated to no smearing. PBEsol and RPBE have the same structures, scaled to the host's volume in that functional, with no relaxation or search of their own, so a very low barrier can come out negative. They start from r²SCAN's state, or for a foreign guest from V to Ni afresh, with a moment on it.", "search": "The learned potential PET-MAD-S 1.6 let the guest fall, up to six times, to any lower state that it found within 2 Å or behind a barrier under 0.3 eV. It then pulled it in up to 16 directions until it rested in a well 2 Å or more away, and relaxed up to six of those paths. r²SCAN ran up to four of the lowest. From r²SCAN's start, another learned potential then made bands to up to 32 points around the guest, and r²SCAN ran up to three of the lowest. Where r²SCAN met a lower start, both searches proposed again from there, for up to six rounds in all. r²SCAN's lowest band from the last start that moves the guest 1.8 Å or more is given, with any that ends in a well preferred. In 5 of the voids a like guest's result pointed to a much lower path or site, so its path, or its whole structure with this guest in its place, was tried too, with more rounds from any lower start. ", "definitions": "The solution energy is the cell's with the guest, less the host's and that of an atom of the guest's element. Where the host relaxed to a lower state once the guest was taken out, that state is the reference (host_settled_by_eV). The barrier is the path's top over its start, and the top over the element is the sum of those two. Any settling of the glass along the path counts in its top and end. An element's reference is its crystal, relaxed in each functional: body-centred cubic Mo. A rate is (kT/h) exp(−barrier/kT), with that prefactor assumed, for a guest that is already at the start. It ignores the hop back, and so is no rate of diffusion. Neighbours lie within 0.45 Å of the sum of the two covalent radii. Charges and volumes are Bader's, and are null where the program warned of unstable basins at or beside the guest, and for Be, whose charges proved erratic. Moments are Hirshfeld's, and in a host that is otherwise no magnet a small one on the cell alone may be an artefact. atoms_near lists those within 3.6 Å of the guest, by their x, y and z from it in Å. band is at the one k-point, and gives each image's distance of the guest from its start in Å, and its energy in eV. Of the other bands, an unfinished one was usually stopped as too high, so its top is no saddle, and one to no well ends under 0.05 eV below its top. band's_warnings are the program's own codes. estimated_change_at_a_relaxed_volume_eV comes from the pressures and the bulk modulus, and isn't included in any value.", "lab_check": "This missed its check. It rests on three loose measurements of Cu's activation energy, with a mark of 25% on average. The last probably includes the energy of solution, and our mean top over the element is 58% under it. We found no value that we could use for amorphous Ta–N, Ta–Si–N, Ti–Si–N, W–N or a carbide. In 32 scored cases in metallic glasses the same barrier was on average 53% off, and too low in all. So these single hops' barriers and rates shouldn't be taken for those of long-range diffusion. No solution energy was checked.", "known_errors": "Sites differ, so in nitrides and carbides a case's mean solution energy has a standard error of about 0.24 eV (34% of its typical size), and its mean barrier one of 0.23 eV (18%). In other hosts those are 0.16 eV (26%) and 0.18 eV (16%). A missed path leaves a barrier too high, and a missed site leaves a solution energy too high and usually its barrier too low. A settling of the glass that no run exposed counts as binding, and leaves a solution energy too low. The later rounds of the search lowered the first round's top by over 0.1 eV in 161 of 791 voids. In 5% of hops the motion across the top is chiefly the host's, so the barrier of the guest's own step may differ. In 15 cases, a search twice as hard from another seed moved 90 solution energies by a mean of 0.24 eV (31% of their mean size): 22 down and 14 up by over 0.1 eV, and at worst by 2.0. It moved 88 barriers by a mean of 0.29 eV (22% of their mean size): 22 down and 24 up by over 0.1 eV, and at worst by 2.5. It moved those 15 cases' mean barriers by a mean of 0.16 eV (12% of their mean size). Going from the one k-point to the mesh moved 1309 barriers of voids and vacancies by a mean of 0.05 eV (5% of their mean size), and a 3×3×3 mesh then moved 16 voids' barriers by a mean of 0.02 eV (1% of their mean size). VASP's r²SCAN, on the same structures, differed from 23 barriers by a mean of 0.005 eV (0.5% of their mean size). The test of a top's order left 13 voids' barriers unchanged, 12 of them in metallic glasses. Three more, in trial cells of nitrides, gave no comparison, as the repeat found a lower start. No larger cell was tried.", "the_host": {"cells": "3 periodic cells with no surface, chosen from four or five for a low energy and no strong Bragg peak, though so small a cell can be partly ordered or demixed. Learned potentials quenched them from the melt (NEP89, under 1 GPa, at about 600 K/ps), with springs to keep hot anions from pairing. The learned PET-MAD-S 1.6 annealed each briefly and kept whichever of 330 or more local disturbances, swaps of unlike atoms among them, lowered it, and r²SCAN relaxed it to about zero stress. Such a glass can still settle further, and a deposited film can be more porous, less pure or crystalline.", "atoms_in_a_cell": {"N": 65, "Ta": 52}, "in_r²SCAN_without_spin": {"density_g_cm3": 12.26, "one_cell's_rough_bulk_modulus_GPa": 240, "states_at_the_Fermi_level_per_eV_and_atom": 0.22, "mean_Bader_charges_e": {"N": -1.66, "Ta": 2.08}}}, "over_the_voids": {"solution_energy_eV": {"count": 6, "mean": {"r²SCAN": 0.72, "PBEsol": 0.16, "RPBE": 0.85}, "r²SCAN's_range": [-0.26, 1.02], "r²SCAN's_standard_error": 0.2, "methods'_agreement_beyond_0.05_eV": {"on_each_member's_sign": {"agree": 5, "disagree": 0, "too_close_to_tell": 1}, "on_each_pair's_order": {"agree": 9, "disagree": 1, "too_close_to_tell": 5}}}, "barrier_eV": {"count": 6, "mean": {"r²SCAN": 2.06, "PBEsol": 2.04, "RPBE": 1.85}, "r²SCAN's_range": [1.02], "r²SCAN's_standard_error": 0.23, "methods'_agreement_beyond_0.05_eV": {"on_each_member's_sign": {"agree": 6, "disagree": 0}, "on_each_pair's_order": {"agree": 15, "disagree": 0}}}, "top_over_the_element_eV": {"count": 6, "mean": {"r²SCAN": 2.77, "PBEsol": 2.19}, "r²SCAN's_range": [1.96, 3.2], "r²SCAN's_standard_error": 0.2, "methods'_agreement_beyond_0.05_eV": {"on_each_member's_sign": {"agree": 6, "disagree": 0}, "on_each_pair's_order": {"agree": 12, "disagree": 2, "too_close_to_tell": 1}}}}, "voids": [{"cell": 1, "solution_energy_eV": {"r²SCAN": -0.26, "PBEsol": -0.98, "RPBE": -0.01}, "barrier_eV": {"PBEsol": 2.63, "RPBE": 2.47}, "top_over_the_element_eV": {"PBEsol": 1.64, "RPBE": 2.46}, "end_over_start_eV": {"PBEsol": 1.02, "RPBE": 0.93}, "log10_of_the_hop's_rate_per_s": {"100 °C": {"r²SCAN": -23.6, "PBEsol": -22.6, "RPBE": -20.5, "spread": 3.1}, "400 °C": {"r²SCAN": -7.1, "PBEsol": -6.5, "RPBE": -5.4, "spread": 1.7}}, "in_r²SCAN": {"start's_distance_from_the_void_Å": 0.4, "at_the_start": {"neighbours": {"N": {"count": 5, "shortest_Å": 2.07, "mean_Å": 2.22}, "Ta": {"count": 9, "shortest_Å": 2.81, "mean_Å": 3.03}}, "charge_e": 0.84, "volume_Å³": 14.8, "moment_μB": 0.0}, "host_atoms_displaced_over_1_Å_at_the_start": {"N": 5, "Ta": 3}, "rise_in_the_cell's_pressure_on_insertion_GPa": -0.06, "estimated_change_at_a_relaxed_volume_eV": {"solution_energy": 0.0, "barrier": -0.01}, "at_the_top": {"neighbours": {"N": {"count": 5, "shortest_Å": 2.08, "mean_Å": 2.27}, "Ta": {"count": 7, "shortest_Å": 2.54, "mean_Å": 2.99}}, "charge_e": 1.04, "volume_Å³": 13.9, "moment_μB": 0.0}, "moving_most_across_the_top": "the guest", "at_the_end": {"neighbours": {"N": {"count": 5, "shortest_Å": 2.02, "mean_Å": 2.18}, "Ta": {"count": 9, "shortest_Å": 2.58, "mean_Å": 3.0}}, "charge_e": 1.02, "volume_Å³": 13.0, "moment_μB": 0.0}, "jump_Å": 2.72, "neighbours_left_behind": 9, "other_atoms_that_moved_over_1_Å": [], "band": [[0.0, 0.0], [0.4, 0.65], [1.1, 1.44], [1.6, 2.09], [2.1, 2.76], [2.5, 1.62], [2.7, 0.96], [2.7, 0.84]], "other_bands'_tops_eV": ["2.76", "2.76", "3.02 (unfinished)", "3.09 (unfinished)", "3.11 (unfinished)"], "moved_with_spin": false, "rise_in_the_cell's_pressure_from_start_to_top_GPa": 0.66}}, {"cell": 1, "solution_energy_eV": {"r²SCAN": 0.75, "PBEsol": 0.28, "RPBE": 0.81}, "end_over_start_eV": {"r²SCAN": 0.49, "PBEsol": 0.49, "RPBE": 0.57}, "log10_of_the_hop's_rate_per_s": {"100 °C": {"r²SCAN": -19.2, "PBEsol": -21.6, "RPBE": -16.4, "spread": 5.2}, "400 °C": {"r²SCAN": -4.6, "PBEsol": -6.0, "RPBE": -3.1, "spread": 2.9}}, "in_r²SCAN": {"start's_distance_from_the_void_Å": 1.5, "at_the_start": {"neighbours": {"N": {"count": 5, "shortest_Å": 2.0, "mean_Å": 2.1}, "Ta": {"count": 8, "shortest_Å": 2.69, "mean_Å": 3.02}}, "charge_e": 1.19, "volume_Å³": 13.4, "moment_μB": 0.0, "atoms_near": "N -1.15 -1.38 -0.87; N 1.26 -1.35 0.81; N 0.38 1.01 1.82; N -1.23 1.64 -0.63; N 1.73 1.33 -0.45; Ta 0.37 2.62 0.52; Ta -2.60 0.60 0.50; Ta 0.68 -2.56 -0.71; Ta 2.43 0.33 1.34; Ta -0.70 -0.52 2.88; Ta -2.32 -2.35 0.44; Ta -1.34 1.47 -2.75; N 2.51 -1.48 -1.86; N -2.30 0.89 2.49; Ta 2.94 0.50 -1.86; N -0.63 -3.41 0.80"}, "host_atoms_displaced_over_1_Å_at_the_start": {}, "rise_in_the_cell's_pressure_on_insertion_GPa": 1.67, "estimated_change_at_a_relaxed_volume_eV": {"solution_energy": -0.05, "barrier": -0.15}, "at_the_top": {"neighbours": {"N": {"count": 4, "shortest_Å": 2.03, "mean_Å": 2.14}, "Ta": {"count": 8, "shortest_Å": 2.62, "mean_Å": 3.07}}, "charge_e": 0.97, "volume_Å³": 13.9, "moment_μB": 0.0}, "moving_most_across_the_top": "Ta, 2.6 Å from the guest", "at_the_end": {"neighbours": {"N": {"count": 5, "shortest_Å": 2.05, "mean_Å": 2.16}, "Ta": {"count": 10, "shortest_Å": 2.62, "mean_Å": 3.21}}, "charge_e": 1.26, "volume_Å³": 13.2, "moment_μB": 0.2, "cell's_moment_μB": 0.3}, "jump_Å": 1.84, "neighbours_left_behind": 4, "other_atoms_that_moved_over_1_Å": ["Ta 2.0", "N 1.2"], "band": [[0.0, 0.0], [0.0, 0.02], [0.5, 0.79], [0.9, 1.62], [1.2, 1.86], [1.4, 2.02], [1.6, 2.44], [1.8, 1.75], [2.0, 1.09], [1.8, 0.78], [1.8, 0.54]], "other_bands'_tops_eV": ["2.49", "2.49", "0.91 (to no well)", "2.36 (to no well)", "3.08 (unfinished)"], "proposed_paths_that_gave_no_band": 2, "moved_with_spin": false, "rise_in_the_cell's_pressure_from_start_to_top_GPa": 1.63}}, {"cell": 2, "doubts": ["Some of these results are doubtful; see the notes after them."], "solution_energy_eV": {"r²SCAN": 1.0, "PBEsol": 0.51, "RPBE": 1.08}, "end_over_start_eV": {"r²SCAN": 1.16, "PBEsol": 0.92, "RPBE": 0.71}, "log10_of_the_hop's_rate_per_s": {"100 °C": {"r²SCAN": -13.8, "PBEsol": -9.9, "RPBE": -8.2, "spread": 5.6}, "400 °C": {"r²SCAN": -1.7, "PBEsol": 0.5, "RPBE": 1.5, "spread": 3.2}}, "host_settled_by_eV": {"r²SCAN": 0.79}, "in_r²SCAN": {"start's_distance_from_the_void_Å": 0.5, "at_the_start": {"neighbours": {"N": {"count": 5, "shortest_Å": 2.12, "mean_Å": 2.26}, "Ta": {"count": 9, "shortest_Å": 2.64, "mean_Å": 3.07}}, "charge_e": 0.96, "volume_Å³": 14.6, "moment_μB": 0.0}, "host_atoms_displaced_over_1_Å_at_the_start": {"Ta": 1}, "rise_in_the_cell's_pressure_on_insertion_GPa": 0.69, "estimated_change_at_a_relaxed_volume_eV": {"solution_energy": 0.01, "barrier": -0.04}, "at_the_top": {"neighbours": {"N": {"count": 3, "shortest_Å": 1.93, "mean_Å": 2.01}, "Ta": {"count": 8, "shortest_Å": 2.62, "mean_Å": 3.1}}, "charge_e": 0.9, "volume_Å³": 15.9, "moment_μB": 0.0}, "moving_most_across_the_top": "the guest", "at_the_end": {"neighbours": {"N": {"count": 5, "shortest_Å": 1.89, "mean_Å": 2.09}, "Ta": {"count": 6, "shortest_Å": 2.57, "mean_Å": 2.81}}, "charge_e": 1.23, "volume_Å³": 11.9, "moment_μB": 0.0}, "jump_Å": 2.02, "neighbours_left_behind": 8, "other_atoms_that_moved_over_1_Å": [], "band": [[0.0, 0.0], [0.3, 0.22], [0.6, 1.4], [0.7, 1.28], [0.4, 1.68], [0.9, 1.92], [1.6, 1.67], [2.1, 1.19], [2.0, 1.18]], "other_bands'_tops_eV": ["1.92", "1.92", "2.32", "2.33", "2.30 (unfinished)", "2.33 (unfinished)", "2.59 (unfinished)"], "moved_with_spin": false, "rise_in_the_cell's_pressure_from_start_to_top_GPa": 1.29}, "notes_on_the_results": {"doubts": ["The host settled by 0.8 eV around this guest, so its cell is no longer quite the one that other guests met."]}}, {"cell": 2, "solution_energy_eV": {"r²SCAN": 1.02, "PBEsol": 0.36, "RPBE": 1.1}, "barrier_eV": {"r²SCAN": 2.18, "PBEsol": 2.14, "RPBE": 2.11}, "top_over_the_element_eV": {"r²SCAN": 3.2, "PBEsol": 2.5, "RPBE": 3.21}, "end_over_start_eV": {"r²SCAN": 1.08, "PBEsol": 0.81, "RPBE": 0.73}, "log10_of_the_hop's_rate_per_s": {"100 °C": {"r²SCAN": -16.5, "PBEsol": -16.0, "RPBE": -15.6, "spread": 0.9}, "400 °C": {"r²SCAN": -3.2, "PBEsol": -2.9, "RPBE": -2.7, "spread": 0.5}}, "in_r²SCAN": {"start's_distance_from_the_void_Å": 0.9, "at_the_start": {"neighbours": {"N": {"count": 4, "shortest_Å": 2.13, "mean_Å": 2.17}, "Ta": {"count": 9, "shortest_Å": 2.75, "mean_Å": 2.98}}, "charge_e": 0.51, "volume_Å³": 16.5, "moment_μB": 0.0}, "host_atoms_displaced_over_1_Å_at_the_start": {"N": 1, "Ta": 1}, "rise_in_the_cell's_pressure_on_insertion_GPa": 1.34, "estimated_change_at_a_relaxed_volume_eV": {"solution_energy": -0.03, "barrier": 0.03}, "at_the_top": {"neighbours": {"N": {"count": 4, "shortest_Å": 2.13, "mean_Å": 2.35}, "Ta": {"count": 8, "shortest_Å": 2.62, "mean_Å": 3.09}}, "charge_e": 0.65, "volume_Å³": 16.6, "moment_μB": 0.5, "cell's_moment_μB": 0.5, "moment's_size_in_each_method_μB": {"r²SCAN": 0.5, "PBEsol": 0.0, "RPBE": 0.0}}, "moving_most_across_the_top": "the guest", "at_the_end": {"neighbours": {"N": {"count": 4, "shortest_Å": 2.11, "mean_Å": 2.15}, "Ta": {"count": 8, "shortest_Å": 2.67, "mean_Å": 3.01}}, "charge_e": 0.73, "volume_Å³": 16.3, "moment_μB": 0.0}, "jump_Å": 2.53, "neighbours_left_behind": 8, "other_atoms_that_moved_over_1_Å": [], "band": [[0.0, 0.0], [0.1, 1.34], [0.4, 1.14], [0.8, 1.97], [0.8, 0.9], [1.2, 2.06], [1.8, 1.89], [2.5, 1.4], [2.5, 1.22], [2.5, 1.3], [2.5, 0.94]], "other_bands'_tops_eV": ["2.15", "2.15", "4.20 (unfinished)", "3.25 (unfinished)"], "moved_with_spin": false, "rise_in_the_cell's_pressure_from_start_to_top_GPa": -0.95}}, {"cell": 3, "solution_energy_eV": {"r²SCAN": 0.93, "PBEsol": 0.43, "RPBE": 1.04}, "barrier_eV": {"r²SCAN": 1.02, "PBEsol": 1.18, "RPBE": 0.94}, "top_over_the_element_eV": {"r²SCAN": 1.96, "PBEsol": 1.61, "RPBE": 1.97}, "end_over_start_eV": {"r²SCAN": -0.22, "PBEsol": 0.06, "RPBE": 0.02}, "log10_of_the_hop's_rate_per_s": {"100 °C": {"r²SCAN": -0.9, "PBEsol": -3.1, "RPBE": 0.2, "spread": 3.3}, "400 °C": {"r²SCAN": 5.5, "PBEsol": 4.3, "RPBE": 6.1, "spread": 1.8}}, "host_settled_by_eV": {"r²SCAN": 0.2}, "in_r²SCAN": {"start's_distance_from_the_void_Å": 2.1, "at_the_start": {"neighbours": {"N": {"count": 5, "shortest_Å": 2.15, "mean_Å": 2.26}, "Ta": {"count": 8, "shortest_Å": 2.64, "mean_Å": 2.91}}, "charge_e": 0.76, "volume_Å³": 14.9, "moment_μB": 0.0}, "host_atoms_displaced_over_1_Å_at_the_start": {"Ta": 1}, "rise_in_the_cell's_pressure_on_insertion_GPa": 0.91, "estimated_change_at_a_relaxed_volume_eV": {"solution_energy": -0.03, "barrier": -0.03}, "at_the_top": {"neighbours": {"N": {"count": 4, "shortest_Å": 2.1, "mean_Å": 2.27}, "Ta": {"count": 7, "shortest_Å": 2.69, "mean_Å": 2.93}}, "charge_e": 0.73, "volume_Å³": 16.1, "moment_μB": 0.0, "atoms_near": "N -1.26 -1.20 -1.17; N 0.30 2.09 0.15; N 1.63 -0.13 1.67; N -1.35 -1.44 1.59; Ta 0.25 -0.73 -2.58; Ta -1.55 2.07 -0.91; Ta -0.53 -2.75 -0.02; Ta 1.36 1.95 -1.70; N 2.11 0.13 -2.07; Ta 0.64 -1.74 2.32; Ta 2.13 1.70 1.19; N 1.57 -2.61 0.21; N -3.05 1.32 0.25; Ta -3.18 -0.33 -1.13"}, "moving_most_across_the_top": "the guest", "at_the_end": {"neighbours": {"N": {"count": 3, "shortest_Å": 2.07, "mean_Å": 2.17}, "Ta": {"count": 9, "shortest_Å": 2.69, "mean_Å": 3.09}}, "charge_e": 0.46, "volume_Å³": 17.2, "moment_μB": 0.0}, "jump_Å": 2.84, "neighbours_left_behind": 9, "other_atoms_that_moved_over_1_Å": [], "band": [[0.0, 0.0], [0.2, 0.19], [0.6, 0.59], [1.0, 0.92], [1.5, 0.68], [2.0, 0.13], [2.4, -0.21], [2.6, -0.37], [2.7, -0.25], [2.8, -0.26]], "band's_warnings": ["neb_end_point"], "other_bands'_tops_eV": ["1.06 (unfinished)", "1.07 (unfinished)", "1.07 (unfinished)", "3.01 (unfinished)"], "moved_with_spin": false, "rise_in_the_cell's_pressure_from_start_to_top_GPa": 0.58}}, {"cell": 3, "solution_energy_eV": {"r²SCAN": 0.85, "PBEsol": 0.35, "RPBE": 1.06}, "end_over_start_eV": {"r²SCAN": 0.5, "PBEsol": 0.35, "RPBE": 0.26}, "log10_of_the_hop's_rate_per_s": {"100 °C": {"r²SCAN": -15.2, "PBEsol": -14.4, "RPBE": -12.1, "spread": 3.1}, "400 °C": {"r²SCAN": -2.4, "PBEsol": -2.0, "RPBE": -0.7, "spread": 1.7}}, "in_r²SCAN": {"start's_distance_from_the_void_Å": 1.0, "at_the_start": {"neighbours": {"N": {"count": 6, "shortest_Å": 2.06, "mean_Å": 2.23}, "Ta": {"count": 8, "shortest_Å": 2.7, "mean_Å": 3.08}}, "charge_e": 1.22, "volume_Å³": 12.9, "moment_μB": 0.0}, "host_atoms_displaced_over_1_Å_at_the_start": {}, "rise_in_the_cell's_pressure_on_insertion_GPa": 0.33, "estimated_change_at_a_relaxed_volume_eV": {"solution_energy": 0.0, "barrier": -0.05}, "at_the_top": {"neighbours": {"N": {"count": 5, "shortest_Å": 2.03, "mean_Å": 2.15}, "Ta": {"count": 7, "shortest_Å": 2.57, "mean_Å": 3.15}}, "charge_e": 1.35, "volume_Å³": 13.8, "moment_μB": 0.4, "cell's_moment_μB": 0.6, "moment's_size_in_each_method_μB": {"r²SCAN": 0.4, "PBEsol": 0.0, "RPBE": 0.0}}, "moving_most_across_the_top": "the guest", "at_the_end": {"neighbours": {"N": {"count": 4, "shortest_Å": 2.0, "mean_Å": 2.12}, "Ta": {"count": 8, "shortest_Å": 2.7, "mean_Å": 2.96}}, "charge_e": 0.83, "volume_Å³": 13.9, "moment_μB": 0.0}, "jump_Å": 3.27, "neighbours_left_behind": 11, "other_atoms_that_moved_over_1_Å": [], "band": [[0.0, 0.0], [0.1, 0.05], [0.3, 0.48], [0.9, 1.25], [1.4, 1.56], [1.9, 2.04], [2.4, 1.66], [2.7, 1.38], [3.0, 0.77], [3.3, 0.47]], "other_bands'_tops_eV": ["2.04", "0.72 (to no well)", "0.72 (to no well)", "0.72 (to no well)", "0.72 (to no well)", "0.72 (to no well)", "2.17 (unfinished)"], "proposed_paths_that_gave_no_band": 1, "moved_with_spin": false, "rise_in_the_cell's_pressure_from_start_to_top_GPa": 1.36}}], "run_times": ["a search for paths on the learned potential PET-MAD-S 1.6 (118 atoms): 2,758 s on 16 vCPUs (Intel Xeon).", "r²SCAN relaxations and elastic bands in our DFT code, for a guest in a void, 17 runs (118 atoms): 55 to 200 s each on one H200.", "searches for saddles and their ends with a learned potential, and not DFT, 11 runs (118 atoms): 30 to 247 s each on one shared H100.", "a search for paths on the learned potential PET-MAD-S 1.6, 6 runs (118 atoms): 1,484 to 3,995 s each on 4 vCPUs (AMD EPYC, AMD EPYC 9755).", "r²SCAN relaxations and elastic bands in our DFT code, for a guest in a void, 14 runs (118 atoms): 15 to 135 s each on one H100.", "searches for lower electronic states, and single points in r²SCAN, PBEsol and RPBE, in our DFT code, 4 runs (117 to 118 atoms): 46 to 138 s each on one H100.", "searches for lower electronic states, and single points in r²SCAN, PBEsol and RPBE, in our DFT code, 7 runs (117 to 118 atoms): 42 to 143 s each on one H200.", "r²SCAN relaxation of an element's crystal in our DFT code (1 atoms): 9 s on 8 vCPUs (AMD EPYC).", "PBEsol relaxation of an element's crystal in our DFT code (1 atoms): 7 s on 8 vCPUs (AMD EPYC).", "RPBE relaxation of an element's crystal in our DFT code (1 atoms): 6 s on 8 vCPUs (AMD EPYC)."]}